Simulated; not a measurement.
{"series": "Co through monolayer 1H-WSe₂ with no defect, under biaxial tension", "what_changes": "the strain", "about": "These values are gathered from the members' own records, and the series may have further members that aren't given here. A pair of members is compared in the methods that have both. The methods disagree on it if two put it in opposite orders, each by more than any stated margin, and it's otherwise too close to tell if one is within that margin. Signs are counted likewise. A percentage is null where the mean size is within the margin. Agreement between methods doesn't show that they're right.", "quantities": [{"quantity": "the barrier for one neutral atom to pass through, from where it lands on the upper face (0 where it falls into the opening; a low one can hide a deep trap, as it leaves out the energy to get away), in eV", "methods_and_checks": ["Plane-wave PAW DFT in our DFT code, on a neutral, free-standing sheet. r²SCAN+rVV10 (in TaS₂ and NbS₂, rev-vdW-DF2) relaxed the minima and paths, which the learned potential PET-MAD-S 1.6 proposed, and the other functionals are single points at its structures. The barriers are unchecked, as we found no measured one for a metal's passage through a known opening. Against related measurements, mostly on supported sheets or bulk crystals, r²SCAN+rVV10 missed two of our marks. Taking a top under the free atom's energy plus 0.3 eV as passable, it gave 4 of 5 reported outcomes (3 of them inferred with DFT's help), but not the only one that was blocked, Au at bilayer silica. For K on graphene it gave a binding 46% (0.46 eV) stronger, and a height just over 7% lower, than those on graphite, against marks of 25% and 7%. It met our marks on 6 bond lengths in graphene's holes (1.2% off on average; 4 are EXAFS fits of N-doped carbon powders) and on adatoms' sites and magnetism (5 of 6 right, but not Co's site). The search can miss a lower path or minimum. A second one, with other random starts and twice the effort, moved 5 of 58 random cases' barriers by over 0.1 eV: one down by 0.4 eV (53%), and four up by 8 to 14%. Another learned potential led DFT to a barrier over 0.1 eV lower in 2 of 27 (by 4 to 5%), and to such a deeper minimum in 1 of 28 (by 7% of its binding). Cells about twice as large moved 10 barriers by 0.05 eV on average (1.5% of their mean, but 45% of the smallest), and their binding energies by up to 7%, though the cases that depend most on the k-mesh weren't among them. In 4 cases VASP, on the same structures, differed by up to 0.02 eV in the barrier (at most 8%) and up to 0.13 eV in the binding energy (29% of that one)."], "members": [{"member": "0%", "r²SCAN+rVV10": 0.96, "HSE06+rVV10": 1.16, "rev-vdW-DF2": 0.83, "RPBE": 0.94}, {"member": "2%", "note": "A trap lies on the path, out of which the atom has to climb about 1.0 eV in r²SCAN+rVV10, more than the barrier from above.", "r²SCAN+rVV10": 0.66, "HSE06+rVV10": 0.83, "rev-vdW-DF2": 0.55, "RPBE": 0.68}, {"member": "4%", "note": "A trap lies on the path, out of which the atom has to climb about 1.1 eV in r²SCAN+rVV10, more than the barrier from above.", "r²SCAN+rVV10": 0.36, "HSE06+rVV10": 0.64, "rev-vdW-DF2": 0.32, "RPBE": 0.42}, {"member": "6%", "note": "A trap lies on the path, out of which the atom has to climb about 1.2 eV in r²SCAN+rVV10, more than the barrier from above. A negative barrier means that those single points put the top's structure under the landing's, so that they show no barrier at that structure. In r²SCAN+rVV10 the cell's moment is 3 μB at the upper landing and 1 at the top, so the barrier assumes that the spin changes freely on the way. The finer k-mesh moved r²SCAN+rVV10's barrier from 0.27 to 0.16 eV, so it probably depends on the cell's size too. On that mesh the guest leaves a band partly filled, which at this coverage costs an energy that a lone atom wouldn't pay.", "r²SCAN+rVV10": 0.16, "HSE06+rVV10": 0.73, "rev-vdW-DF2": -0.2, "RPBE": -0.09}], "agreement": {"margin": 0.1, "all methods": {"on_each_member's_sign": {"agree": 3, "disagree": 1}, "on_each_pair's_order": {"agree": 4, "disagree": 0, "too_close_to_tell": 2}}, "HSE06+rVV10 against r²SCAN+rVV10": {"on_each_member's_sign": {"agree": 4, "disagree": 0}, "on_each_pair's_order": {"agree": 4, "disagree": 0, "too_close_to_tell": 2}, "mean_difference": 0.305, "mean_absolute_difference_as_percent_of_the_mean_size": 57.0, "mean_absolute_difference_in_changes_between_members_as_percent_of_their_mean_size": 47.4}, "rev-vdW-DF2 against r²SCAN+rVV10": {"on_each_member's_sign": {"agree": 3, "disagree": 1}, "on_each_pair's_order": {"agree": 6, "disagree": 0}, "mean_difference": -0.16, "mean_absolute_difference_as_percent_of_the_mean_size": 29.9, "mean_absolute_difference_in_changes_between_members_as_percent_of_their_mean_size": 36.3}, "RPBE against r²SCAN+rVV10": {"on_each_member's_sign": {"agree": 3, "disagree": 0, "too_close_to_tell": 1}, "on_each_pair's_order": {"agree": 6, "disagree": 0}, "mean_difference": -0.0475, "mean_absolute_difference_as_percent_of_the_mean_size": 16.4, "mean_absolute_difference_in_changes_between_members_as_percent_of_their_mean_size": 35.9}}}, {"quantity": "the atom's binding energy in the deepest minimum that was found at the opening with the sheet's atoms in their places, from the free atom (positive where it binds), in eV", "methods_and_checks": ["Plane-wave PAW DFT in our DFT code, on a neutral, free-standing sheet. r²SCAN+rVV10 (in TaS₂ and NbS₂, rev-vdW-DF2) relaxed the minima and paths, which the learned potential PET-MAD-S 1.6 proposed, and the other functionals are single points at its structures. The barriers are unchecked, as we found no measured one for a metal's passage through a known opening. Against related measurements, mostly on supported sheets or bulk crystals, r²SCAN+rVV10 missed two of our marks. Taking a top under the free atom's energy plus 0.3 eV as passable, it gave 4 of 5 reported outcomes (3 of them inferred with DFT's help), but not the only one that was blocked, Au at bilayer silica. For K on graphene it gave a binding 46% (0.46 eV) stronger, and a height just over 7% lower, than those on graphite, against marks of 25% and 7%. It met our marks on 6 bond lengths in graphene's holes (1.2% off on average; 4 are EXAFS fits of N-doped carbon powders) and on adatoms' sites and magnetism (5 of 6 right, but not Co's site). The search can miss a lower path or minimum. A second one, with other random starts and twice the effort, moved 5 of 58 random cases' barriers by over 0.1 eV: one down by 0.4 eV (53%), and four up by 8 to 14%. Another learned potential led DFT to a barrier over 0.1 eV lower in 2 of 27 (by 4 to 5%), and to such a deeper minimum in 1 of 28 (by 7% of its binding). Cells about twice as large moved 10 barriers by 0.05 eV on average (1.5% of their mean, but 45% of the smallest), and their binding energies by up to 7%, though the cases that depend most on the k-mesh weren't among them. In 4 cases VASP, on the same structures, differed by up to 0.02 eV in the barrier (at most 8%) and up to 0.13 eV in the binding energy (29% of that one)."], "members": [{"member": "0%", "r²SCAN+rVV10": 1.71, "HSE06+rVV10": 0.79, "rev-vdW-DF2": 2.07, "RPBE": 1.3}, {"member": "2%", "r²SCAN+rVV10": 2.14, "HSE06+rVV10": 1.17, "rev-vdW-DF2": 2.5, "RPBE": 1.46}, {"member": "4%", "r²SCAN+rVV10": 2.69, "HSE06+rVV10": 1.77, "rev-vdW-DF2": 3.01, "RPBE": 1.99}, {"member": "6%", "note": "The finer k-mesh moved r²SCAN+rVV10's barrier from 0.27 to 0.16 eV, so it probably depends on the cell's size too. On that mesh the guest leaves a band partly filled, which at this coverage costs an energy that a lone atom wouldn't pay.", "r²SCAN+rVV10": 3.18, "HSE06+rVV10": 2.29, "rev-vdW-DF2": 3.46, "RPBE": 2.46}], "agreement": {"margin": 0.1, "all methods": {"on_each_member's_sign": {"agree": 4, "disagree": 0}, "on_each_pair's_order": {"agree": 6, "disagree": 0}}, "HSE06+rVV10 against r²SCAN+rVV10": {"on_each_member's_sign": {"agree": 4, "disagree": 0}, "on_each_pair's_order": {"agree": 6, "disagree": 0}, "mean_difference": -0.925, "mean_absolute_difference_as_percent_of_the_mean_size": 38.1, "mean_absolute_difference_in_changes_between_members_as_percent_of_their_mean_size": 4.8}, "rev-vdW-DF2 against r²SCAN+rVV10": {"on_each_member's_sign": {"agree": 4, "disagree": 0}, "on_each_pair's_order": {"agree": 6, "disagree": 0}, "mean_difference": 0.33, "mean_absolute_difference_as_percent_of_the_mean_size": 13.6, "mean_absolute_difference_in_changes_between_members_as_percent_of_their_mean_size": 5.6}, "RPBE against r²SCAN+rVV10": {"on_each_member's_sign": {"agree": 4, "disagree": 0}, "on_each_pair's_order": {"agree": 6, "disagree": 0}, "mean_difference": -0.628, "mean_absolute_difference_as_percent_of_the_mean_size": 25.8, "mean_absolute_difference_in_changes_between_members_as_percent_of_their_mean_size": 19.2}}}]}